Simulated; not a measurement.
{"formula": "LiCo2Cl6", "space_group": "C2/c", "property": "electric field gradients and quadrupole couplings", "method": {"name": "r²SCAN+U+rVV10 (U = 2.3 eV on Co)", "program": "dft", "known_error": "In our tests on 74 crystals, none a known magnet or with a U, 83 quadrupole couplings lay typically 10% from the measured ones, but small ones can be far off, and in four salts with nearly degenerate d orbitals Fe's Mössbauer splittings were mostly 1.6 to 3 times too large."}, "notes": ["The gradients are for atoms at rest. Vzz is the tensor's principal value of largest size. A coupling is the size of eQVzz/h, for the isotope's tabulated quadrupole moment Q (Stone, IAEA, INDC(NDS)-0833, 2021). A site's number counts its element's sites in the structure's order.", "The gradients are those of the magnetic state, whose order, uneven filling of the orbitals or slight distortion can give a site a gradient or an asymmetry that the structure's symmetry forbids. Where it makes a site's atoms differ, the largest is given. An NQR line leaves out the hyperfine field of that order, which would split it.", "The remaining notes are on the crystal's structure and ground state.", "r²SCAN+U+rVV10 can choose the wrong magnetic order, or give one to a crystal that really has none."], "caution": "Some of these results are doubtful; see the notes after them.", "values": {"sites": {"Li": {"Vzz_1e21_V_per_m2": 0.02}, "Co": {"Vzz_1e21_V_per_m2": 4.14, "asymmetry": 0.89, "isotope": "59Co", "quadrupole_coupling_size_MHz": 42.0, "highest_NQR_line_MHz": 8.24}, "Cl1": {"Vzz_1e21_V_per_m2": 8.98, "asymmetry": 0.67, "Vzz_axis": "towards a neighbouring Co", "isotope": "35Cl", "quadrupole_coupling_size_MHz": 17.7, "highest_NQR_line_MHz": 9.52}, "Cl2": {"Vzz_1e21_V_per_m2": -8.73, "asymmetry": 0.72, "Vzz_axis": "at 86° to its shortest bond (to Co)", "isotope": "35Cl", "quadrupole_coupling_size_MHz": 17.3, "highest_NQR_line_MHz": 9.34}, "Cl3": {"Vzz_1e21_V_per_m2": 8.21, "asymmetry": 0.72, "Vzz_axis": "at 35° to its shortest bond (to Co)", "isotope": "35Cl", "quadrupole_coupling_size_MHz": 16.2, "highest_NQR_line_MHz": 8.78}}}, "structure": {"cell": {"a": 11.942, "b": 10.868, "c": 6.383, "beta": 99.92}, "sites": [["Li", "4e", 0, 0.0948, 0.25], ["Co", "8f", 0.1948, 0.4111, 0.3078], ["Cl", "8f", 0.1171, 0.083, 0.6188], ["Cl", "8f", 0.1288, 0.248, 0.1276], ["Cl", "8f", 0.1271, 0.4183, 0.6185]], "relaxed_in": "r²SCAN+U+rVV10 (U = 2.3 eV on Co)", "starting_structure": "a calculated one from the Alexandria database"}, "ground_state": {"method": "r²SCAN+U+rVV10", "program": "dft", "energy_above_hull_meV_per_atom": 122, "magnetic_order": "antiferromagnetic"}, "notes_on_the_results": {"notes": ["By Löwdin's projections, Cl1's p orbital along the axis of Vzz holds 1.78 electrons, and the two across it 1.91 each on average; Cl2's p orbital along the axis of Vzz holds 1.94 electrons, and the two across it 1.79 each on average; Cl3's p orbital along the axis of Vzz holds 1.76 electrons, and the two across it 1.87 each on average. These counts move charge from anions to cations, so they compare only between sites with like neighbours, and to about 0.03 electron. In our tests an imbalance of under 0.2 electron followed the gradient poorly.", "At Li and Co, a coarser mesh of k-points may change the gradient by up to a quarter, or by 0.04 × 10²¹ V/m² where it is small.", "At Li the asymmetry comes out as 0.28, and 7Li's coupling and highest NQR line as 0.024 and 0.012 MHz. Only Vzz is given as a value, and it shows only that the gradient is near zero, since in a metal so small a one may be mostly the k-mesh's noise.", "Where the asymmetry is near 1, Vzz's sign and axis say little.", "The remaining notes are on the crystal's structure and ground state.", "The crystal's relaxation moved far from the starting structure.", "The electrons with a U may settle in several states, and this is the lowest that a search found in this cell.", "The crystal comes out as a metal with its U, which suits insulators: a U favours moments, and an order of charges or orbitals that would open a gap can be missed."]}, "run_times": {"this_property": ["r²SCAN+U+rVV10 single point with electric field gradients, 2 runs (36 atoms, spin-polarised): 2.0 min (72 k-points) and 3.6 min (128 k-points) on 16 vCPUs (Intel Xeon).", "r²SCAN+U+rVV10 single point (36 atoms, 126 k-points, spin-polarised): 1.7 min on 16 vCPUs (AMD EPYC).", "Together these used 2.0 vCPU-hours."]}}